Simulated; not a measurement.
{"molecule": "P(OH)(OiPr)2", "what": "The cross section and rate for the ionisation of hydroxydiisopropoxyphosphine by electrons, with its polarisability, in the gas", "formula": "C6H15O3P", "ligands": {"OH": "hydroxo", "OiPr": "isopropoxo"}, "about": "Each species is calculated as one molecule in vacuum, in its lowest form found. Molecules are chosen to fill series, and some have never been made.", "series": ["The ions of M(OH)(OiPr)2, in the gas", "The ions of P(OH)X2, in the gas"], "method": {"structure": "The lowest form found of the neutral, a singlet, from starts that the learned potential OrbMol-v2 proposed. It was relaxed in ωB97X-D3(BJ), in PySCF.", "cross_section": "The binary-encounter-Bethe (BEB) model of Kim and Rudd (Phys. Rev. A 50, 3954), a formula with no fitted constant, on the binding and kinetic energies of Hartree–Fock orbitals from PySCF 2.15.1. Those are in def2-TZVP. The level with the largest share (94%) of the orbital that ωB97X-D3(BJ)'s ion lacks is moved to ωB97M-V's vertical ionisation energy, as is any that lies above that, and the others keep Hartree–Fock's energies, which are often too deep. The rates depend strongly on those levels, so they're rougher than the peak. It's the total over all the ions that a collision gives, but leaves out excitation followed by autoionisation. Orbitals of like energies are listed together. Atoms beyond Ne have that basis uncontracted, and SBKJC core potentials, after Huo and Kim (Chem. Phys. Lett. 319, 576). Ionisation from those cores is left out.", "on_G₀W₀'s_levels": "The same sum, on ωB97X-D3(BJ)'s orbitals in that basis, with their binding energies from PySCF's G₀W₀ (density-fitted, by analytic continuation), and with no level moved. Each estimates a band of the photoelectron spectrum, without spin–orbit coupling, though beyond about 20 eV a real band often breaks up into satellites. Levels that DFT puts deeper than 40 eV only keep DFT's energies, and are marked so. A level's make-up is Löwdin's, in the free atoms' orbitals.", "dipole_and_polarisability": "ωB97M-V without its VV10 term, in PySCF, with all electrons in x2c-TZVPPall and diffuse functions. The polarisability is the electronic part alone, from the dipole in small static fields."}, "checks_against_measurements": ["On 13 measured peak cross sections of main-group molecules (etchants, CO2 and halides of Si, Ga, Ge and Sn), BEB on Hartree–Fock's levels is off by a mean of 1.54 Å² (20.6%), and it misses the limits that were set beforehand (20% in values, 50% in their differences, and 85% of those with the right sign). Its mean signed error is -9.8%, and its largest is 3.71 Å². Its differences between related molecules are 38% off, and 10 of the 11 that are clearly not zero have the right sign. On those 13, BEB on G₀W₀'s levels is off by 22.7%, and misses the limits too. On 7 more (alcohols, oxides of nitrogen and C2H2), which are too few to judge, the two are off by 12.5% and 20.6%, or 16.1% and 19.5% with a rough value for SiMe4.", "The rates, and the cross sections away from the peak, aren't checked.", "On 240 measured photoelectron bands up to 20 eV, of 50 small closed-shell molecules with no metal (matched in order), G₀W₀ is off by a mean of 0.24 eV (1.6%) and at most 1.0 eV, which passes the limit of 3% that was set beforehand. On 58 measured first bands of closed shells, many with heavy atoms, G₀W₀ is off by a mean of 0.15 eV (1.3%) and at most 0.5 eV, which passes the limit of 3% that was set beforehand. Radicals' aren't checked.", "On 16 measured polarisabilities (of hydrides, halides, three metallocenes and OsO4), ωB97M-V is off by a mean of 0.31 Å³ (3.6%), which passes the limit of 6% that was set beforehand, as do its trends. It had no case like this one, so this counts as unchecked."], "vertical_ionisation_energy_eV": {"ωB97M-V": 9.11, "PBE0-D3(BJ)": 8.86, "r²SCAN-D4": 8.67, "B2GP-PLYP-D3(BJ)": 9.03}, "Hartree–Fock_orbitals_[binding_eV,kinetic_eV,electrons]": [[9.9, 34.7, 2, "moved to the ionisation energy"], [12.2, 54.3, 2], [12.4, 49.3, 2], [12.7, 39.7, 2], [12.9, 34.1, 2], [13.8, 49.6, 2], [13.9, 37.5, 4], [14.5, 41.2, 2], [14.7, 28.8, 4], [15.0, 39.9, 4], [15.7, 44.1, 2], [15.9, 37.0, 2], [16.4, 35.8, 2], [16.9, 37.5, 4], [17.4, 39.7, 2], [19.0, 38.3, 2], [19.5, 44.0, 2], [21.3, 37.7, 2], [21.8, 40.0, 2], [23.0, 40.5, 2], [25.5, 35.2, 4], [28.6, 39.3, 4], [36.7, 70.8, 4], [38.4, 61.5, 2], [305.9, 435.9, 12], [559.5, 794.4, 6]], "BEB_cross_section_Å²": {"10 eV": 0.139, "12 eV": 0.461, "15 eV": 1.72, "20 eV": 6.15, "30 eV": 13.6, "50 eV": 20.4, "70 eV": 22.3, "100 eV": 22.2, "200 eV": 18.2, "500 eV": 10.9, "1000 eV": 6.67}, "its_peak": {"eV": 82, "Å²": 22.5}, "BEB_rate_coefficient_for_Maxwellian_electrons_m³_per_s": {"kT = 2 eV": {"value": 3.3e-16, "with_the_methods'_highest_and_lowest_ionisation_energies": [3.3e-16, 4e-16]}, "kT = 3 eV": {"value": 3e-15, "with_the_methods'_highest_and_lowest_ionisation_energies": [3e-15, 3.3e-15]}, "kT = 5 eV": {"value": 2.2e-14, "with_the_methods'_highest_and_lowest_ionisation_energies": [2.2e-14, 2.3e-14]}, "kT = 10 eV": {"value": 1.3e-13, "with_the_methods'_highest_and_lowest_ionisation_energies": [1.3e-13, 1.4e-13]}}, "on_G₀W₀'s_levels": {"G₀W₀_levels_[binding_eV,kinetic_eV,electrons,make-up]": [[9.3, 40.6, 2, "37% O 2p, 31% P 3p"], [10.7, 60.4, 2, "69% O 2p, 21% C 2p"], [11.1, 54.4, 2, "54% O 2p, 31% C 2p"], [11.7, 44.6, 2, "34% O 2p, 33% C 2p"], [12.1, 35.0, 2, "45% C 2p, 36% H 1s"], [12.5, 57.0, 2, "72% O 2p"], [13.0, 36.2, 4, "54% C 2p, 30% H 1s"], [13.3, 46.7, 2, "46% O 2p, 31% C 2p"], [13.7, 38.3, 2, "44% C 2p, 28% O 2p"], [13.9, 30.2, 4, "55% C 2p, 34% H 1s"], [14.0, 36.1, 2, "44% C 2p, 26% H 1s"], [14.4, 41.6, 2, "38% O 2p, 33% C 2p"], [14.6, 37.3, 2, "35% C 2p, 25% O 2p"], [15.1, 35.4, 4, "55% C 2p, 22% O 2p"], [15.8, 35.0, 4, "52% C 2p, 21% O 2p"], [17.3, 37.2, 2, "40% C 2p, 35% O 2p"], [17.9, 43.3, 2, "51% O 2p, 20% C 2p"], [19.3, 38.5, 2, "24% O 2p, 23% H 1s"], [19.6, 41.5, 2, "26% C 2s, 26% H 1s"], [20.7, 41.5, 2, "41% O 2p"], [22.6, 36.1, 4, "48% C 2s, 32% H 1s"], [24.9, 40.6, 4, "53% C 2s, 20% H 1s"], [31.2, 70.8, 4, "68% O 2s"], [32.6, 60.2, 2, "60% O 2s"], [280.0, 435.5, 12, "99% C 1s", "DFT's"], [523.1, 793.8, 6, "100% O 1s", "DFT's"]], "BEB_cross_section_Å²": {"10 eV": 0.0949, "12 eV": 0.559, "15 eV": 2.64, "20 eV": 8.1, "30 eV": 16.5, "50 eV": 23.8, "70 eV": 25.6, "100 eV": 25.3, "200 eV": 20.4, "500 eV": 12.2, "1000 eV": 7.4}, "its_peak": {"eV": 78, "Å²": 25.7}, "BEB_rate_coefficient_for_Maxwellian_electrons_m³_per_s": {"kT = 2 eV": 4.3e-16, "kT = 3 eV": 3.9e-15, "kT = 5 eV": 2.9e-14, "kT = 10 eV": 1.6e-13}, "agreement": "Its first level, at 9.29 eV, is 2% above ωB97M-V's vertical ionisation energy. Its peak is 14% above that on Hartree–Fock's levels, and its rate at kT = 3 eV is 33% above theirs."}, "in_ωB97M-V": {"dipole_moment_D": 2.03, "mean_polarisability_Å³": 17.0}, "atoms_in_ωB97X-D3(BJ)_Å": "P 0.000 0.000 0.000; O -1.571 -0.347 0.210; H -2.111 -0.059 -0.542; C 1.740 -1.609 -2.854; C 1.369 -0.279 -2.216; C 1.271 0.863 -3.217; O 0.093 -0.440 -1.563; H 1.802 -2.400 -2.091; H 0.977 -1.900 -3.593; H 2.712 -1.536 -3.365; H 2.126 -0.023 -1.450; H 0.985 1.794 -2.707; H 0.509 0.633 -3.978; H 2.237 1.015 -3.725; C 1.199 3.577 0.404; C 0.272 2.470 0.883; C -1.036 2.993 1.460; O -0.008 1.619 -0.244; H 0.710 4.166 -0.389; H 1.456 4.255 1.234; H 2.130 3.154 -0.003; H 0.792 1.868 1.652; H -1.678 2.160 1.784; H -1.581 3.575 0.699; H -0.845 3.645 2.327", "run_times": ["ωB97X-D3(BJ) relaxations of a neutral species, with its vibrations, and its single points in four functionals and with spin–orbit coupling, and its ions at that structure, its Hartree–Fock orbitals and its dipole in small fields, in PySCF (25 atoms): 1,900 s on 8 vCPUs (AMD EPYC).", "ωB97X-D3(BJ) single points of a neutral and its cation, with the neutral's Hartree–Fock orbitals and G0W0 levels, in PySCF (25 atoms): 330 s on 8 vCPUs (AMD EPYC)."]}